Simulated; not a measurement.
{"formula": "KSr2RuO5", "space_group": "Immm", "property": "electric field gradients and quadrupole couplings", "method": {"name": "r²SCAN", "program": "dft", "known_error": "In our tests on 74 crystals, none a known magnet or with a U, 83 quadrupole couplings lay typically 10% from the measured ones, but small ones can be far off, and in four salts with nearly degenerate d orbitals Fe's Mössbauer splittings were mostly 1.6 to 3 times too large."}, "notes": ["The gradients are for atoms at rest. Vzz is the tensor's principal value of largest size. A coupling is the size of eQVzz/h, for the isotope's tabulated quadrupole moment Q (Stone, IAEA, INDC(NDS)-0833, 2021). A site's number counts its element's sites in the structure's order.", "The gradients are those of the magnetic state, whose order, uneven filling of the orbitals or slight distortion can give a site a gradient or an asymmetry that the structure's symmetry forbids. Where it makes a site's atoms differ, the largest is given. An NQR line leaves out the hyperfine field of that order, which would split it.", "The remaining notes are on the crystal's structure and ground state.", "r²SCAN can choose the wrong magnetic order, or give one to a crystal that really has none."], "caution": "The crystal's structure or ground state is in some doubt; see the notes after the results.", "values": {"sites": {"K": {"Vzz_1e21_V_per_m2": 3.18, "asymmetry": 0.03, "Vzz_axis": "along c", "isotope": "39K", "quadrupole_coupling_size_MHz": 4.63, "highest_NQR_line_MHz": 2.32}, "Sr": {"Vzz_1e21_V_per_m2": 4.41, "asymmetry": 0.74, "isotope": "87Sr", "quadrupole_coupling_size_MHz": 32.5, "highest_NQR_line_MHz": 5.17}, "Ru": {"Vzz_1e21_V_per_m2": 8.37, "asymmetry": 0.33, "isotope": "101Ru", "quadrupole_coupling_size_MHz": 93.1, "highest_NQR_line_MHz": 27.4}, "O1": {"Vzz_1e21_V_per_m2": 10.8, "asymmetry": 0.02, "isotope": "17O", "quadrupole_coupling_size_MHz": 6.66, "highest_NQR_line_MHz": 2.0}, "O2": {"Vzz_1e21_V_per_m2": 6.41, "asymmetry": 0.17, "isotope": "17O", "quadrupole_coupling_size_MHz": 3.97, "highest_NQR_line_MHz": 1.18}}}, "structure": {"cell": {"a": 3.882, "b": 6.127, "c": 11.411}, "sites": [["K", "2a", 0, 0, 0], ["Sr", "4j", 0.5, 0, 0.2796], ["Ru", "2c", 0.5, 0.5, 0], ["O", "2d", 0.5, 0, 0.5], ["O", "8l", 0, 0.2182, 0.3728]], "relaxed_in": "r²SCAN", "starting_structure": "a calculated one from the Alexandria database"}, "ground_state": {"method": "r²SCAN", "program": "dft", "energy_above_hull_meV_per_atom": 0, "magnetic_order": "antiferromagnetic"}, "notes_on_the_results": {"notes": ["The remaining notes are on the crystal's structure and ground state.", "Without a U, the gap in r²SCAN of a compound with moments on an open d shell can be several times too narrow.", "The ground state leaves out spin–orbit coupling, which is strong on Ru, and can change or remove the moments, and with them the order and any gap."]}, "run_times": {"this_property": ["r²SCAN single point with electric field gradients (18 atoms, 150 k-points, spin-polarised): 22 s on 16 vCPUs (Intel Xeon)."]}}